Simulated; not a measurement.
{"formula": "ZnRhF6", "space_group": "R-3", "property": "electric field gradients and quadrupole couplings", "method": {"name": "r²SCAN", "program": "dft", "known_error": "In our tests on 74 crystals, none a known magnet or with a U, 83 quadrupole couplings lay typically 10% from the measured ones, but small ones can be far off, and in four salts with nearly degenerate d orbitals Fe's Mössbauer splittings were mostly 1.6 to 3 times too large."}, "notes": ["The gradients are for atoms at rest. Vzz is the tensor's principal value of largest size. A coupling is the size of eQVzz/h, for the isotope's tabulated quadrupole moment Q (Stone, IAEA, INDC(NDS)-0833, 2021).", "The gradients are those of the magnetic state, whose order, uneven filling of the orbitals or slight distortion can give a site a gradient or an asymmetry that the structure's symmetry forbids. Where it makes a site's atoms differ, the largest is given. An NQR line leaves out the hyperfine field of that order, which would split it.", "The remaining notes are on the crystal's structure and ground state.", "r²SCAN can choose the wrong magnetic order, or give one to a crystal that really has none."], "caution": "The crystal's structure or ground state is in some doubt; see the notes after the results.", "structure": {"cell": {"a": 4.979, "c": 13.661}, "sites": [["Zn", "3a", 0, 0, 0], ["Rh", "3b", 0, 0, 0.5], ["F", "18f", 0.0118, 0.3629, 0.2486]], "relaxed_in": "r²SCAN", "starting_structure": "a calculated one from the Materials Project"}, "values": {"sites": {"Zn": {"Vzz_1e21_V_per_m2": -0.78, "asymmetry": 0.0, "Vzz_axis": "along c", "isotope": "67Zn", "quadrupole_coupling_size_MHz": 2.3, "highest_NQR_line_MHz": 0.689}, "Rh": {"Vzz_1e21_V_per_m2": 23.7, "asymmetry": 0.0}, "F": {"Vzz_1e21_V_per_m2": 18.2, "asymmetry": 0.12}}}, "ground_state": {"method": "r²SCAN", "program": "dft", "energy_above_hull_meV_per_atom": 0, "magnetic_order": "ferromagnetic", "kind_of_order_is_decided_in_this_method": false}, "notes_on_the_results": {"notes": ["The remaining notes are on the crystal's structure and ground state.", "The magnetic order is undecided, since the lowest states are too close to rank with confidence.", "The gap depends on the order: in r²SCAN and on the same k-points, another state, with opposed spins and no net moment, has a gap that is 0.06 eV wider.", "Without a U, the gap in r²SCAN of a compound with moments on an open d shell can be several times too narrow.", "The ground state leaves out spin–orbit coupling, which is strong on Rh, and can change or remove the moments, and with them the order and any gap."]}, "run_times": {"this_property": ["r²SCAN single point with electric field gradients (8 atoms, 8×8×8 k-mesh, spin-polarised): 33 s on 4 vCPUs (Intel Xeon)."]}}